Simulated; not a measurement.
{"formula": "Rb4U3PuO12", "space_group": "C2/m", "property": "magnetic ordering temperature, exchange couplings and magnons", "method": {"name": "r²SCAN+U (U = 1 eV on uranium and 1 eV on Pu) fit to collinear orders' energies, with a classical Monte Carlo", "program": "The DFT code and UppASD 6.0.2", "known_error": "Our tests had too few crystals with such spins to give its error."}, "notes": ["Because of the f moments of Pu and U, none of the figures below is given as a value.", "The couplings are from the energies of collinear orders, with the relaxed crystal held. 23 runs were made, in cells of up to 80 atoms. The k-meshes have 8 to 16 points.", "The Curie–Weiss temperature is much rougher than an ordering temperature, and can have the wrong sign where couplings compete.", "With a U the couplings and magnons may still be too strong. Classical spins order too low, which can hide that in the temperature.", "An element's sites are numbered as they come in the structure.", "The remaining notes are on the crystal's structure and ground state.", "The ground state's moments on uranium and plutonium are the spins alone, without the orbital moments that spin–orbit coupling brings. The real moments on uranium and plutonium, and their order, may be quite different, or they may vanish.", "In our tests on UO₂, CeO₂ and CeF₃, the gap in r²SCAN+U was about 1 to 3 eV too narrow (against the measured gaps in Chen and Kaltsoyannis, J. Phys. Chem. C 126, 11426, 2022; Lukens et al., Chemical Science, 2023; and Itoh et al., Journal of Luminescence, 2009).", "With spin–orbit coupling a gap in r²SCAN+U is usually too narrow, so it needn't be nearer the real one than the gap without.", "r²SCAN+U can choose the wrong magnetic order, or give one to a crystal that really has none.", "With a U, an order of the f orbitals can distort a crystal far more than it really does."], "caution": "The crystal's structure or ground state is in some doubt; see the notes after the results.", "structure": {"cell": {"a": 8.684, "b": 12.26, "c": 7.511, "beta": 125.1}, "sites": [["Rb", "2a", 0, 0, 0], ["Rb", "2b", 0, 0.5, 0], ["Rb", "4f", 0.25, 0.25, 0.5], ["U", "2c", 0, 0, 0.5], ["U", "4e", 0.25, 0.25, 0], ["Pu", "2d", 0, 0.5, 0.5], ["O", "4g", 0, 0.2505, 0], ["O", "4i", 0.2358, 0, 0.4969], ["O", "8j", 0.1219, 0.1218, 0.7426], ["O", "8j", 0.1312, 0.3721, 0.7591]], "relaxed_in": "r²SCAN+U (U = 1 eV on uranium and 1 eV on Pu)", "starting_structure": "a calculated one from the Alexandria database"}, "values": {"neel_temperature_K": null}, "ground_state": {"method": "r²SCAN+U", "program": "dft", "energy_above_hull_meV_per_atom": 29, "magnetic_order": "antiferromagnetic"}, "notes_on_the_results": {"notes": ["They are fitted to E = −Σ J e·e over pairs of unit vectors, so a positive J favours parallel spins. There are 16 couplings, out to 8.7 Å, which take in those of longer bonds. Of the couplings, 6 are too small to tell from none, and taken as none. The fit has no separate term for 2 bonds within that reach, the shortest at 8.68 Å, so their couplings are either missing or taken in by others. The fit misses the energies by 0.01 meV per spin, where those energies span 6.2 meV per spin. The spins are U2 1.0 and Pu 4.0 μB, by the orders' net moments. Spin–orbit coupling is left out, and the functional describes the f moments of Pu and U badly, so what follows may be far from the truth.", "The chief couplings in meV, each with the first atom's number of such neighbours and how their spins lie: U2–Pu −1.04 (2 at 4.34 Å, opposed), +0.04 (2 at 6.13 Å, parallel), +0.04 (2 at 6.15 Å, parallel); U2–U2 −2.53 (2 at 4.34 Å, opposed), −0.02 (2 at 6.13 Å, parallel), −0.02 (2 at 6.15 Å, parallel), −0.01 (4 at 7.51 Å, opposed), +0.08 (2 at 8.68 Å, parallel), +0.05 (2 at 8.68 Å, parallel).", "All of one atom's couplings add up to: U2 +7.53, Pu +4.49 meV. In such a sum each counts as positive where it favours this order. In the model, parallel spins lie 6.2 meV per spin above this order, with the structure held.", "In the model this order is stable against every small turn, so no spiral, canting or other order lies lower.", "In a classical Monte Carlo (UppASD) it orders at 16 K, against 26 K in mean field. The Curie–Weiss temperature is −8.7 K for these classical spins.", "Magnons, by UppASD's linear spin-wave theory without anisotropy: their band is 16 meV wide, and long waves travel at 1.6 km/s in the fastest direction and 1.1 in the slowest.", "With the same couplings, quantum spins that all had one S would have mean-field and Curie–Weiss temperatures (S + 1)/S times as large as these classical ones. But the model's moments differ in size, and if the real spins do too, no such factor holds.", "The remaining notes are on the crystal's structure and ground state.", "The crystal's structure is within 0.1 Å of space group I4/mmm.", "The crystal's relaxation began in space group Im-3m with 20 atoms in the primitive cell, and didn't keep that symmetry.", "The ground state's band edges weren't searched for again with spin–orbit coupling, so its gap with that may be too wide."]}, "run_times": {"this_property": ["r²SCAN+U single point, 23 runs (spin-polarised): from 40 s (40 atoms, 16 k-points) to 12 min (80 atoms, 8 k-points) on 16 vCPUs, summing to 86 min.", "UppASD, classical Heisenberg Monte Carlo temperature scan with the model's ground state and spin waves (6 spins and 52 couplings per cell, supercells of some thousands of spins): 24 s on 16 vCPUs (AMD EPYC).", "Together these used 23 vCPU-hours."]}}